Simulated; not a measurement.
{"formula": "LaCu2Ga", "space_group": "R-3m", "property": "relaxed structure and formation energy", "method": {"name": "r²SCAN", "program": "dft", "known_error": "On alloys and other crystals with few anions or none in our tests, it missed measured formation enthalpies by 0.05 eV per atom and volumes by 1.5% on average. Its competing phases and elements may have used any of our builds. Put on one zero, their energies agreed within 0.13 meV per atom in nine of ten, but about one magnetic run in fifty ended in another state."}, "notes": ["A learned potential took the relaxation's first steps, and DFT finished it. No distortion of lower symmetry was looked for, except any that an order of spins or orbitals brings, so the crystal may be unstable against one.", "The hull is built from a list of measured and predicted phases of these elements, in the same method. Most of those were relaxed by a learned potential and then loosely by DFT, which in a few left the potential's cell as it was.", "In our tests the cohesive energies of 22 transition metals missed by 0.4 eV per atom on average, and a compound carries its elements' errors in proportion.", "The states at the Fermi level are averaged over about 0.1 eV.", "The formation energy is relative to double hcp La, fcc Cu and α-Ga."], "values": {"formation_energy_eV_per_atom": -0.355, "energy_above_hull_meV_per_atom": 46, "cohesive_energy_eV_per_atom": 3.99, "band_gap_eV": 0.0, "states_at_fermi_level_per_eV_per_atom": 0.67, "unenhanced_sommerfeld_coefficient_mJ_per_K2_per_mol_of_atoms": 1.57, "density_g_per_cm3": 7.15, "volume_Å3_per_atom": 19.49, "magnetic_order": "none", "dimensions_of_bonding": 3, "is_polar": false, "nearest_neighbours_Å": {"Cu–Ga": 2.49, "La–Cu": 2.98}, "neighbours": {"La": "8 Cu (2 at 2.98 and 6 at 3.19 Å) and 6 Ga at 3.51 Å", "Cu": "3 Ga at 2.49 Å, 3 Cu at 2.61 Å and 4 La (1 at 2.98 and 3 at 3.19 Å)", "Ga": "6 Cu at 2.49 Å and 6 La at 3.51 Å [icosahedron]"}, "lowest_mixture_of_other_formulas": [{"formula": "LaCu5", "space_group": "P6/mmm", "share_of_atoms": 0.5, "formation_energy_eV_per_atom": -0.137, "structure_is_from": "the Materials Project"}, {"formula": "LaGa2", "space_group": "P6/mmm", "share_of_atoms": 0.375, "formation_energy_eV_per_atom": -0.819, "structure_is_from": "the Materials Project"}, {"formula": "LaCu2", "space_group": "P6/mmm", "share_of_atoms": 0.125, "formation_energy_eV_per_atom": -0.195, "structure_is_from": "the Materials Project"}], "energy_above_that_mixture_meV_per_atom": 46}, "structure": {"cell": {"a": 4.231, "c": 15.083}, "sites": [["La", "3a", 0, 0, 0], ["Cu", "6c", 0, 0, 0.1975], ["Ga", "3b", 0, 0, 0.5]], "relaxed_in": "r²SCAN", "before_relaxation": {"source": "a calculated one from the Alexandria database", "space_group": "R-3m", "cell": {"a": 4.286, "c": 14.937}, "sites": [["La", "3a", 0, 0, 0], ["Cu", "6c", 0, 0, 0.1996], ["Ga", "3b", 0, 0, 0.5]]}}, "notes_on_the_results": {"notes": ["Learned potentials relaxed some other structures of this formula and put them higher, and DFT didn't calculate them. The nearest is in space group Fm-3m, and is estimated to lie about 125 meV per atom higher.", "The relaxed crystal is itself among the listed phases, one from Alexandria.", "No lower state came from starting with parallel or opposed spins."]}, "run_times": {"relaxation_and_ground_state": ["The learned potential PET-MAD, first guess at the structure, which DFT may not use (4 atoms): 12 s on 4 vCPUs (Intel Xeon).", "r²SCAN single point, 7 runs: from 6 s (4 atoms, 162 k-points, spin-polarised) to 16 s (8 atoms, 392 k-points, spin-polarised, light settings) on 4 vCPUs (AMD EPYC), summing to 57 s.", "r²SCAN single point, 2 runs (8 atoms, spin-polarised, light settings): 10 s (250 k-points) and 11 s (392 k-points) on 16 vCPUs (AMD EPYC).", "r²SCAN relaxation (4 atoms, 675 k-points, 6 steps): 13 s on 4 vCPUs (AMD EPYC).", "r²SCAN relaxation (4 atoms, 3,125 k-points, 5 steps): 8 s on 16 vCPUs (AMD EPYC).", "r²SCAN single point with band energies (4 atoms, 675 k-points, bands at 317 k-points): 11 s on 4 vCPUs (AMD EPYC).", "Together these used 14 vCPU-minutes."]}}